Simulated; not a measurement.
{"formula": "Rb3Na2AuP2", "space_group": "P6_3/mmc", "property": "Mössbauer parameters", "of": {"nucleus": "197Au"}, "method": {"name": "r²SCAN+rVV10", "program": "dft", "known_error": "Those of linear gold(I) were 11 to 38% too small, and those of square-planar gold(III) up to 1.9 mm/s off, most of all where the measured one is near zero."}, "notes": ["Spin–orbit coupling is left out, which can move the gradients at and beside Au. In our tests it moved some heavy elements' by next to nothing, and Bi's in Bi₂Se₃ by over half.", "The line was fitted to shifts from −1.47 to +2.45 mm/s, so one outside that range may be further off."], "caution": "The crystal's structure or ground state is in some doubt; see the notes after the results.", "values": {"sites": {"Au": {"isomer_shift_mm_per_s": null, "quadrupole_splitting_mm_per_s": -7.19, "Vzz_1e21_V_per_m2": -67.8, "asymmetry": 0, "Vzz_axis": "along c (towards a neighbouring P)"}}}, "structure": {"cell": {"a": 5.41, "c": 19.445}, "sites": [["Rb", "2c", "1/3", "2/3", 0.25], ["Rb", "4f", "1/3", "2/3", 0.0496], ["Na", "4e", 0, 0, 0.1469], ["Au", "2d", "1/3", "2/3", 0.75], ["P", "4f", "1/3", "2/3", 0.6276]], "relaxed_in": "r²SCAN+rVV10", "starting_structure": "a calculated one, made by putting other elements into a structure from the Materials Project or the Crystallography Open Database and relaxing it with the learned potential PET-OMat"}, "ground_state": {"method": "r²SCAN+rVV10", "program": "dft", "energy_above_hull_meV_per_atom": 40, "magnetic_order": "none"}, "notes_on_the_results": {"notes": ["The parameters are for atoms at rest. Velocities are for the γ ray of 77.3 keV. The splitting has the sign of eQVzz, for the ground level's tabulated quadrupole moment Q of +547 mb (Stone, IAEA, INDC(NDS)-0833, 2021).", "At Au the isomer shift comes out as +4.92 mm/s.", "By Löwdin's projections in the DFT code, Au's d orbitals hold 9.71 electrons, and dxy + dx²−y² − (dxz + dyz)/2 − dz² is +0.21, with z along the axis of Vzz. These counts move charge from anions to cations, so they compare only between sites with like neighbours, and to about 0.03 electron. A positive imbalance makes Vzz more positive, but uneven p orbitals, which aren't counted, often outweigh it.", "The isomer shift is against a source in Pt, from the density at the nucleus by a straight line that is fitted to the measured shifts of 12 sites. It misses those by nearly a fifth of their range, so the shift isn't given as a value.", "The remaining notes are on the crystal's structure and ground state.", "At its size, the gap in r²SCAN+rVV10 is typically 20 to 40% too narrow, by our tests, and can be under half the real one."]}, "run_times": {"this_property": ["r²SCAN+rVV10 single point with electric field gradients (16 atoms, 98 k-points): 48 s on 4 vCPUs (Intel Xeon).", "r²SCAN+rVV10 single point (16 atoms, 98 k-points): 44 s on 4 vCPUs (Intel Xeon).", "Together these used 6.1 vCPU-minutes."]}}